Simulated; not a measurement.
{"title": "Diffusion of Al through Ti, by vacancies", "series": ["Al in elemental metals, on the host's site", "Guests in Ti, on the host's site"], "method": "Plane-wave PAW DFT in our DFT code, in a neutral periodic cell of the ideal crystal, of fixed size, at 0 K, with no zero-point energy or spin–orbit coupling. The learned potential PET-OMat-S 1.0 proposed starting structures, and gives none of the values. r²SCAN relaxed them with quicker settings: a 2×2×2 k-mesh, a smearing of 0.2 eV, coarser grids, larger cores for a host's late metals, and plane waves that fade out around 390 eV. r²SCAN's energies are single points at those structures, on a 6×6×5 mesh (interpolated from a coarser one) with that cutoff at 390 eV and a search for lower electronic and magnetic states, and are extrapolated from a smearing of 0.1 eV to none. PBEsol, RPBE and optB86b-vdW gave single points on the coarse mesh, with spin only where r²SCAN has moments and with those structures stretched to each one's own lattice, and take r²SCAN's correction for the mesh.", "search": "The potential found 8 forms and tried 32 paths between them. r²SCAN then made 8 relaxations, screened the saddles that could matter by single points, and made 4 climbing-image elastic bands, from bent starts. No saddle's vibrations were calculated. The search allows one vacancy, within 5.2 Å of the guest, and at most one host atom on a wrong site, so it leaves out clusters of vacancies. This is diffusion through the perfect lattice, while in a real film grain boundaries are often much faster.", "definitions": "The migration barrier is the highest saddle of the lowest path found on which the guest can travel without end, over the defect's lowest form. The pair has to travel as a whole, so the vacancy must also get round the guest, or leave it and come back. A binding energy is positive where the two attract. The activation energies are the highest saddle over the lone guest on its site, with and without the cost of making the vacancy, and hold at low temperature while few guests are paired. But where a vacancy costs less than the binding energy, most guests on these sites are paired in equilibrium, so the one with equilibrium vacancies counts from the pair, and equals the migration barrier. Clusters aren't allowed for. A guest that prefers another sort of site has to pay that difference too. A removed host atom joins the host. A relaxation volume is by how much the defect would swell the crystal at a fixed shape (which the bulk modulus also assumes), and directions are on the conventional cell's three axes.", "known_errors": "Against measurements, the main method's activation energies were 7% off on average (0.23 eV, and at worst 32% too low, for Pt in Pt) for self-diffusion in 9 metals, and 6% off on average (0.22 eV, and at worst 17% too high, for Al in Zr) for 14 solutes in Ni, W, Ti and Zr. Differences between guests in one host were off by 0.28 eV, which is 74% of their mean size, and 10 of the 11 over 0.3 eV had the right sign. That misses our mark for the differences. The barrier wasn't checked apart from the other terms. In tests, a final mesh 1.6 times as dense moved 9 barriers by 0.01 eV on average (0.4% of their size, and 0.03 eV at most), and 21 vacancies' formation energies by 0.03 eV on average (1.4% of their size, and 0.13 eV at most). Cells of twice the size moved 14 barriers by 0.09 eV on average (3.0% of their size, and 0.39 eV at most), and 12 vacancies' formation energies by 0.07 eV on average (2.3% of their size, and 0.29 eV at most). VASP in our DFT code's place moved 7 barriers by 0.01 eV on average (0.3% of their size, and 0.02 eV at most), and 4 vacancies' formation energies by 0.01 eV on average (0.3% of their size, and 0.02 eV at most). The search can miss a lower path or form. Of 53 routes that a test searched again, twice as hard and with other potentials, 4 ended with a saddle or a resting form over 0.1 eV lower, and 2 with one that much higher, by up to 23% of the barrier. Binding energies are less sure in proportion. The denser mesh moved 7 of them by 0.03 eV on average (9% of their size, and 0.06 eV at most), and the larger cells moved 10 by 0.04 eV (10%, and 0.14 eV at most).", "host": {"name": "Ti", "structure": "hexagonal close-packed", "space_group": "P6_3/mmc (194)", "r²SCAN lattice constants, Å": [2.936, 2.936, 4.639], "r²SCAN bulk modulus, GPa": 117, "supercell": "96 sites, at least 11.74 Å from their images"}, "values": {"migration barrier, eV": {"r²SCAN": 0.97, "PBEsol": 0.86, "RPBE": 0.87, "optB86b-vdW": 0.82}, "vacancy's formation energy, eV": {"r²SCAN": 2.34, "PBEsol": 2.22, "RPBE": 2.08, "optB86b-vdW": 2.18}, "activation energy with equilibrium vacancies, eV": {"r²SCAN": 3.28, "PBEsol": 3.04, "RPBE": 2.93, "optB86b-vdW": 2.97}, "binding energy of the lowest pair, eV": {"r²SCAN": 0.02, "PBEsol": 0.03, "RPBE": 0.03, "optB86b-vdW": 0.03}, "activation energy at a fixed concentration of vacancies, eV": {"r²SCAN": 0.94, "PBEsol": 0.83, "RPBE": 0.84, "optB86b-vdW": 0.79}, "r²SCAN binding energy of a pair 5.05 Å apart, partly with the quicker settings, eV": -0.03, "the path's highest hop that moves the guest": {"in which": "the guest moves 2.95 Å", "its top over the lowest pair, eV": {"r²SCAN": 0.97, "PBEsol": 0.86, "RPBE": 0.87, "optB86b-vdW": 0.82}}, "directions": "That barrier is for travel within the (0 0 1) plane or any equivalent. A vacancy that goes further than 5.2 Å from the guest wasn't tried, and might open more directions at that barrier.", "migration barrier in all three dimensions (an upper bound), eV": {"r²SCAN": 1.17, "PBEsol": 1.0, "RPBE": 1.03, "optB86b-vdW": 0.95}, "agreement": "r²SCAN, PBEsol, RPBE and optB86b-vdW put the migration barrier from 0.82 to 0.97 eV, a spread of 15% of r²SCAN's value."}, "rates": {"about": "Each is log₁₀ of a rate in s⁻¹, as ν exp(−E/kT) with that functional's energy. ν is 4.2 THz, the frequency in a sine-shaped well of the limiting hop's r²SCAN height, length and mass. That leaves out the entropy and the number of equivalent hops, which can add two or more decades, and an error of 0.1 eV is 0.75 decades at 400 °C.", "one pair's passages over the highest saddle": {"100 °C": {"r²SCAN": -0.5, "PBEsol": 1.1, "RPBE": 0.9, "optB86b-vdW": 1.6}, "400 °C": {"r²SCAN": 5.4, "PBEsol": 6.2, "RPBE": 6.1, "optB86b-vdW": 6.5}, "800 °C": {"r²SCAN": 8.1, "PBEsol": 8.6, "RPBE": 8.6, "optB86b-vdW": 8.8}}, "one guest atom's, with equilibrium vacancies": {"100 °C": {"r²SCAN": -31.7, "PBEsol": -28.5, "RPBE": -26.9, "optB86b-vdW": -27.5}, "400 °C": {"r²SCAN": -12.0, "PBEsol": -10.2, "RPBE": -9.3, "optB86b-vdW": -9.6}, "800 °C": {"r²SCAN": -2.8, "PBEsol": -1.7, "RPBE": -1.1, "optB86b-vdW": -1.3}}}, "the lowest form, in r²SCAN": {"form": "The guest is on a site of Ti, 0.04 Å from its centre. Empty site: Ti (4.1 Å from the guest).", "guest's nearest atoms' distances, Å": {"Ti": [2.82, 2.83, 2.84, 2.85, 2.86, 2.86, 2.9, 2.91, 2.91, 2.91, 2.93, 2.93]}, "guest's moment, μB": 0.0, "relaxation volume, Å³": -8.6, "atoms around the guest (x y z from it, Å)": "Ti -0.09 1.61 2.32; Ti 1.35 -0.89 2.32; Ti -0.02 1.66 -2.31; Ti 1.43 -0.85 -2.31; Ti -1.48 -0.85 2.29; Ti -1.46 -0.85 -2.31; Ti 1.45 2.52 0.00; Ti 2.91 0.00 0.01; Ti 1.40 -2.55 -0.02; Ti -1.51 2.49 -0.02; Ti -1.45 -2.54 -0.01; Ti -2.93 0.01 -0.01"}, "the highest saddle, in r²SCAN": {"on a hop in which": "the guest moves 2.95 Å", "guest's nearest atoms' distances, Å": {"Ti": [2.62, 2.76, 2.77, 2.81, 3.0, 3.0, 3.01, 3.01]}, "guest's moment, μB": 0.0, "relaxation volume, Å³": -7.4, "atoms around the guest (x y z from it, Å)": "Ti 0.00 2.62 -0.01; Ti 0.00 -1.30 2.44; Ti 0.00 -1.30 -2.45; Ti 0.00 -2.81 -0.01; Ti -1.43 1.41 2.23; Ti 1.42 1.41 2.24; Ti -1.43 1.40 -2.25; Ti 1.43 1.40 -2.25"}, "path": {"about": "Energies here are r²SCAN's with the quicker settings, over form A, which is the lowest with the final ones. These hops can be repeated without end, and each round advances the guest by 2.54 Å along [1 2 0] on average.", "forms": {"A": {"energy, eV": 0.0, "form": "The guest is on a site of Ti, 0.04 Å from its centre. Empty site: Ti (4.1 Å from the guest)."}, "B": {"energy, eV": 0.05, "form": "The guest is on a site of Ti, 0.01 Å from its centre. Empty site: Ti (2.9 Å from the guest)."}, "C": {"energy, eV": 0.09, "form": "The guest is on a site of Ti, 0.05 Å from its centre. Empty site: Ti (2.9 Å from the guest)."}}, "hops": [{"from": "A", "to": "B", "in which": "an atom of Ti moves 3.05 Å", "top, eV": 0.59}, {"from": "B", "to": "A", "in which": "an atom of Ti moves 3.05 Å", "top, eV": 0.59}, {"from": "A", "to": "C", "in which": "an atom of Ti moves 2.86 Å", "top, eV": 0.65}, {"from": "C", "to": "C", "in which": "the guest moves 2.95 Å", "top, eV": 0.97}, {"from": "C", "to": "A", "in which": "an atom of Ti moves 2.86 Å", "top, eV": 0.65}]}, "run_times": ["r²SCAN relaxation of the perfect supercell, in our DFT code (96 atoms): 96 s on 16 vCPUs (AMD EPYC).", "r²SCAN single points at the full cutoff, on the fine mesh with a search for lower electronic states, and on the coarse mesh, in our DFT code, 7 runs (95 to 96 atoms): 514 to 6,112 s each on 16 vCPUs (AMD EPYC).", "single points in PBEsol, RPBE, optB86b-vdW, in our DFT code, 4 runs (95 to 96 atoms): 118 to 3,234 s each on 8 vCPUs (AMD EPYC).", "relaxations of a reference crystal or molecule in each functional, in our DFT code, 4 runs (2 to 4 atoms): 5 to 12 s each on 8 vCPUs (AMD EPYC).", "a search for forms and paths with the learned potential PET-OMat-S 1.0, which only proposes structures (95 atoms): 218 s on 8 vCPUs (AMD EPYC).", "a stretch of the search for the lowest path, which is many r²SCAN relaxations and elastic bands, in our DFT code (95 atoms): 1,680 s on 16 vCPUs (AMD EPYC).", "a search for single sites' forms with the learned potential PET-OMat-S 1.0, which only proposes structures, 2 runs (95 to 96 atoms): 45 to 112 s each on 4 vCPUs (AMD EPYC).", "r²SCAN relaxations of one site, in our DFT code, 2 runs (95 to 96 atoms): 121 to 255 s each on 8 vCPUs (AMD EPYC)."]}